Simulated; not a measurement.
{"formula": "Dy3Rh3Ga8", "space_group": "Immm", "property": "relaxed structure and formation energy", "method": {"name": "r²SCAN", "program": "our DFT code", "known_error": "On compounds of trivalent lanthanides with 4f in the core in our tests, it missed measured volumes by 1.5% and five formation enthalpies by 0.1 eV per atom on average. Its competing phases and elements may have used one too. Put on one zero, their energies agreed within 0.13 meV per atom in nine of ten, but about one magnetic run in fifty ended in another state."}, "notes": ["A learned potential took the relaxation's first steps, and DFT finished it. No distortion of lower symmetry was looked for, except any that an order of spins or orbitals brings, so the crystal may be unstable against one.", "The hull is built from a list of measured and predicted phases of these elements, in the same method. Most of those were relaxed by a learned potential and then loosely by DFT, which in a few left the potential's cell as it was.", "The states at the Fermi level are averaged over about 0.1 eV.", "A label such as Dy1 counts that element's sites, in the structure's order.", "The formation energy is relative to hcp Dy (taken without spin, though weak 5d moments would lower it by about 20 meV per atom), fcc Rh and α-Ga.", "Our list of phases has no other structure of this formula, so none was compared.", "Dy is calculated as trivalent, with its 4f electrons held in the core, so their moment and levels are left out. Its PAW file is pslibrary's, regenerated with an added f projector that was set by agreement with VASP.", "Holding 4f in the core leaves false steps in formation energy from one lanthanide to the next. The energy above the hull mostly cancels these steps. A frozen 4f shell overstates the lanthanides' contraction. In our r²SCAN tests against measured cells, insulators' volumes were typically 2% too large with Pr or Nd and 1 to 2% too small with Dy to Tm, against 0.5% too large with Y, La or Lu."], "values": {"formation_energy_eV_per_atom": -0.794, "energy_above_hull_meV_per_atom": 37, "band_gap_eV": 0.0, "states_at_fermi_level_per_eV_per_atom": 0.51, "unenhanced_sommerfeld_coefficient_mJ_per_K2_per_mol_of_atoms": 1.21, "density_g_per_cm3": 9.07, "volume_Å3_per_atom": 17.7, "magnetic_order_without_4f_moments": "none", "dimensions_of_bonding": 3, "is_polar": false, "nearest_neighbours_Å": {"Rh–Ga": 2.53, "Dy–Rh": 2.95, "Dy–Ga": 3.02}, "neighbours": {"Dy1": "12 Ga (4 at 3.13 and 8 at 3.21 Å) and 4 Rh at 3.41 Å", "Dy2": "4 Rh (2 at 2.95 and 2 at 3.00 Å) and 8 Ga (4 at 3.02 and 4 at 3.13 Å)", "Rh1": "4 Ga at 2.59 Å, 4 Dy at 2.95 Å and 4 Rh at 3.00 Å [distorted cuboctahedron]", "Rh2": "6 Ga (2 at 2.53 and 4 at 2.57 Å), 2 Rh at 3.00 Å and 4 Dy (2 at 3.00 and 2 at 3.41 Å)", "Ga1": "3 Rh (2 at 2.57 and 1 at 2.59 Å), 4 Ga (2 at 2.62, 1 at 2.68 and 1 at 3.01 Å) and 3 Dy (2 at 3.02 and 1 at 3.13 Å)", "Ga2": "1 Rh at 2.53 Å, 4 Ga (1 at 2.53, 2 at 2.62 and 1 at 2.68 Å) and 4 Dy (2 at 3.13 and 2 at 3.21 Å)"}, "lowest_mixture_of_other_formulas": [{"formula": "Dy2Rh3Ga9", "space_group": "Cmcm", "share_of_atoms": 0.393, "formation_energy_eV_per_atom": -0.773, "structure_is_from": "the Materials Project"}, {"formula": "Dy2Rh3Ga5", "space_group": "Ibam", "share_of_atoms": 0.332, "formation_energy_eV_per_atom": -0.881, "structure_is_from": "OQMD"}, {"formula": "Dy3RhGa5", "space_group": "P-62m", "share_of_atoms": 0.276, "formation_energy_eV_per_atom": -0.853, "structure_is_by_analogy": true}], "energy_above_that_mixture_meV_per_atom": 37}, "structure": {"cell": {"a": 4.164, "b": 9.712, "c": 12.258}, "sites": [["Dy", "2a", 0, 0, 0], ["Dy", "4i", 0, 0, 0.3297], ["Rh", "2d", 0.5, 0, 0.5], ["Rh", "4h", 0, 0.2221, 0.5], ["Ga", "8l", 0, 0.2825, 0.1226], ["Ga", "8l", 0, 0.3696, 0.3299]], "relaxed_in": "r²SCAN", "before_relaxation": {"source": "a calculated one from the Materials Project", "space_group": "Immm", "cell": {"a": 4.226, "b": 9.894, "c": 12.314}, "sites": [["Dy", "2a", 0, 0, 0], ["Dy", "4i", 0, 0, 0.3294], ["Rh", "2d", 0.5, 0, 0.5], ["Rh", "4h", 0, 0.2184, 0.5], ["Ga", "8l", 0, 0.2843, 0.1236], ["Ga", "8l", 0, 0.3711, 0.3325]]}}, "notes_on_the_results": {"notes": ["The relaxed crystal is itself among the listed phases, one from the Materials Project, and the Materials Project or the COD lists a sample in its space group.", "No lower state came from starting with parallel or opposed spins."]}, "run_times": {"relaxation_and_ground_state": ["The learned potential PET-OMat, first guess at the structure, which DFT may not use (14 atoms): 12 s on 4 vCPUs (AMD EPYC).", "Our DFT code, r²SCAN single point, 8 runs (14 atoms): from 16 s (160 k-points, light settings) to 33 s (135 k-points, spin-polarised, light settings) on 4 vCPUs (AMD EPYC), summing to 3.2 min.", "Our DFT code, r²SCAN single point, 5 runs: from 18 s (14 atoms, 375 k-points) to 51 s (28 atoms, 72 k-points, spin-polarised, light settings) on 16 vCPUs (AMD EPYC), summing to 2.5 min.", "Our DFT code, r²SCAN relaxation (14 atoms, 160 k-points, 6 steps): 24 s on 16 vCPUs (AMD EPYC).", "Our DFT code, r²SCAN single point with band energies (14 atoms, 192 k-points, bands at 166 k-points): 18 s on 16 vCPUs (AMD EPYC).", "Together these used 66 vCPU-minutes."]}}